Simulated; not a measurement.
{"formula": "SrMg2Zn2Si2", "space_group": "R-3m", "property": "plasma frequency and Fermi velocity", "method": {"name": "r²SCAN", "program": "The DFT code and BoltzTraP2 26.3.1", "known_error": "In our tests on 28 metals, its plasma frequencies missed the measured ones by 13% in the median and were mostly too high, most of all in the magnets Fe and FeSn, at 1.7 and 2.6 times the measured."}, "notes": ["BoltzTraP2 interpolated the bands from 438 irreducible k-points. The sums over the Fermi surface are at 300 K, without spin–orbit coupling. The plasma frequency is Drude's, unscreened. All electrons are taken to have one mean free path λ, which isn't calculated. Correlations that make electrons heavier are left out."], "values": {"plasma_frequency_eV": 4.94, "rms_fermi_velocity_1e5_m_per_s": 8.91, "resistivity_times_mean_free_path_1e-16_ohm_m2": 18.8, "lowest_plasma_frequency_eV": 2.29, "highest_plasma_frequency_eV": 5.83, "resistivity_times_mean_free_path_along_best_axis_1e-16_ohm_m2": 13.7, "resistivity_times_mean_free_path_along_worst_axis_1e-16_ohm_m2": 72.7}, "structure": {"cell": {"a": 4.363, "c": 25.396}, "sites": [["Sr", "3a", 0, 0, 0], ["Mg", "6c", 0, 0, 0.1381], ["Zn", "6c", 0, 0, 0.4275], ["Si", "6c", 0, 0, 0.2476]], "relaxed_in": "r²SCAN", "starting_structure": "a calculated one from the Alexandria database"}, "ground_state": {"method": "r²SCAN", "program": "dft", "energy_above_hull_meV_per_atom": 118, "magnetic_order": "none"}, "notes_on_the_results": {"notes": ["The plasma frequency is 5.83 eV in the ab plane and 2.29 along c, with a root mean square of 4.94. On their own k-mesh, these sums have 0.23 states per eV and atom at the Fermi level.", "The resistivity times λ is 13.7 × 10⁻¹⁶ Ω m² in the ab plane and 72.7 along c, with a harmonic mean of 18.8."]}, "run_times": {"this_property": ["r²SCAN single point with band energies, 2 runs (7 atoms, 392 k-points): 16 s (bands at 66 k-points) and 18 s (bands at 169 k-points) on 4 vCPUs.", "r²SCAN single point with band energies, 3 runs (7 atoms, 392 k-points): from 7 s (bands at 438 k-points) to 10 s (bands at 320 k-points) on 16 vCPUs (AMD EPYC), summing to 26 s.", "BoltzTraP2, band interpolation and Boltzmann transport, 3 runs (7 atoms, 3 bands): from 8 s (66 irreducible k-points) to 9 s (438 irreducible k-points) on 4 vCPUs (AMD EPYC), summing to 25 s.", "Together these used 11 vCPU-minutes."]}}